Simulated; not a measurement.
{"fragment": "C2H4", "formula": "C2H4", "face": "Ir(100)", "about": "Part of a network of reactions for the thermal atomic layer deposition of Ir on itself. The slab was cut from the crystal at rev-vdW-DF2's lattice (a = 3.859 Å), and is 7.7 Å thick, with its lowest 60% of atoms held. In rev-vdW-DF2 its surface energy is 22% above that of the lowest face that was tried, (111). In rev-vdW-DF2's tests of this slab with Cl, CO and an adatom, a finer k-mesh than the energies' moved an energy of adsorption by up to 0.009 eV (0.5%), a wider cell (where the site was the same) by 0.02 eV (0.9%), and more held layers by 0.06 eV (3.3%), where the percentages are of those energies' mean size. This face is as it was cut. A real clean Ir(100) takes on a denser, nearly hexagonal top layer, which many adsorbates undo, and which wasn't calculated.", "method": "Plane-wave PAW DFT. rev-vdW-DF2 made the structures and vibrations, from starts that learned potentials proposed, and r²SCAN+rVV10, optB88-vdW and RPBE are single points on those structures. optB88-vdW is close kin to rev-vdW-DF2, so their agreement shows little, and RPBE has no dispersion, so it binds large fragments too weakly. A star marks what is adsorbed. Each fragment is alone in its cell on a clean face, where a film that grows is crowded and rough. Energies are electronic, with no zero-point energy unless they say so. The slab is Ir80, with its lowest 48 atoms held, in a cell of 1.19 nm² by 22.5 Å, with a dipole correction. Its k-mesh is 2×2 shifted for structures and 3×3 shifted for energies, which are extrapolated from a Gaussian smearing of 0.2 eV. Each energy had a search for lower electronic states. rev-vdW-DF2's also tested for a magnet, and the other methods have spin only where it found one. Free molecules and solids were relaxed in rev-vdW-DF2 too, in cells and meshes of their own, and each method has one cutoff for them and the slab. Atoms count as bonded within 1.22 times the sum of their covalent radii plus 0.1 Å, and hollows of different stacking aren't told apart. Wavenumbers are with the slab held still, so by the reduced mass the stretch of a bond to one of its atoms is too low, by up to about half where that atom is much the lighter.", "search": "The learned potential PET-MAD relaxed 40 starts, which were made by docking it at random sites. It then tried 16 changes to the lowest. Another learned potential relaxed 96 more starts. DFT relaxed 5 of the proposed structures.", "known_errors": ["Against 9 binding energies of H, O and small molecules on Ru, Rh and Ir, derived from measurements, the mean absolute error was 0.33 eV (29% of the mean size) in rev-vdW-DF2, 0.49 (43%) in r²SCAN+rVV10, 0.33 (29%) in optB88-vdW and 0.29 (25%) in RPBE. In rev-vdW-DF2, all of them were too strong. RPBE's error is mostly that of NH₃ and two alkanes, which it binds too weakly or not at all. In rev-vdW-DF2, 7 differences between them of over 0.2 eV (0.61 on average) were 25% off, and 100% had the right sign. So rev-vdW-DF2 missed our pass mark (0.2 eV and 25%, with differences under 50% off and 85% right in sign). Trends between faces are barely tested. No measured case had a halogen, a precursor or a large ligand, or was on Mo or a compound.", "A random 75 early fragments were searched again, about three times as hard and from another seed. In rev-vdW-DF2 that found a state over 0.1 eV lower (3% of a mean formation energy) in 6 of them, by at most 0.8 eV. The larger ones among them had had about 50 to 65 starts on PET-MAD, where later ones have 112."], "first_starts_that_became_something_else_on_PET-MAD": {"CH2CH* + H*": 6}, "adsorption_energy_eV": {"reaction": "C2H4(g) → C2H4*", "rev-vdW-DF2": -1.68, "r²SCAN+rVV10": -1.92, "optB88-vdW": -1.63, "RPBE": -0.92, "range": "1.00 eV, 65% of their mean size (0.29 eV without RPBE)", "signs": "agree"}, "formation_energy_eV": {"reaction": "2 CH4(g) → C2H4* + 2 H2(g)", "rev-vdW-DF2": 0.67, "r²SCAN+rVV10": 0.7, "optB88-vdW": 0.69, "RPBE": 1.51, "range": "0.84 eV, 94% of their mean size (0.03 eV without RPBE)", "signs": "agree"}, "desorption": {"about": "Whole, by detailed balance with an ideal gas, assuming that every collision sticks with no barrier, on 15 sites a nm². It may react sooner. The adsorbate's atoms vibrate harmonically on a rigid slab, with imaginary modes and those under 50 cm⁻¹ raised to that, which understates the entropy of what is loosely bound.", "°C": [200, 300, 400], "rev-vdW-DF2_zero_point_change_on_adsorbing_eV": 0.05, "free_energy_of_adsorption_at_10_Pa_eV": {"rev-vdW-DF2": [-0.46, -0.21, 0.04], "r²SCAN+rVV10": [-0.7, -0.45, -0.2], "optB88-vdW": [-0.4, -0.15, 0.09], "RPBE": [0.31, 0.55, 0.8]}, "log10_rate_constant_per_s": {"rev-vdW-DF2": [-0.7, 2.3, 4.4], "r²SCAN+rVV10": [-3.2, 0.2, 2.6], "optB88-vdW": [-0.1, 2.8, 4.8], "RPBE": [7.4, 9.0, 10.1], "range": [10.6, 8.8, 7.5], "range_without_RPBE": [3.1, 2.6, 2.2]}}, "in_rev-vdW-DF2": {"bonded": "C to 1 Ir (×2)", "bonds_to_the_slab_Å": {"C1–Ir(s)": [2.15], "C4–Ir(s)": [2.15]}, "own_bonds_Å": {"C1–H2": 1.1, "C1–H3": 1.1, "C1–C4": 1.49, "C4–H5": 1.1, "C4–H6": 1.1}, "bader_charge_e": -0.08, "bader_charges_e": {"C1": -0.11, "H2": 0.04, "H3": 0.04, "C4": -0.11, "H5": 0.04, "H6": 0.04}, "work_function_eV": {"clean": 5.81, "with_it": 5.41}, "d_band_centre_of_the_bonded_atoms_when_clean_eV": -2.02, "largest_move_of_a_slab_atom_Å": 0.06, "wavenumbers_cm-1": "107 125 150 422 512 586 717 915 962 1029 1035 1164 1368 1391 2946 2955 3010 3031", "poses_and_their_eV_above_it_on_the_structures_mesh": [["C to 1 Ir (×2)", 0.0], ["C to 2 Ir (×2); H to 1 Ir (×2)", 0.24], ["C to 1 Ir (×2)", 0.24], ["C to 2 Ir (×2)", 0.3]], "structure_Å": "C1 0.00 0.00 2.12; H2 -0.46 -0.91 2.53; H3 -0.46 0.91 2.53; C4 1.49 0.00 2.12; H5 1.94 0.91 2.54; H6 1.94 -0.91 2.53; Ir(s) -0.60 0.00 0.06; Ir(s) 2.09 0.00 0.06"}, "run_times": ["a search for a fragment's poses with the learned potential PET-MAD (86 atoms): 270 s on 16 vCPUs (Intel Xeon).", "relaxations with a learned potential, and not DFT (86 atoms): 18 s on one shared H100.", "rev-vdW-DF2 relaxation of a slab, 6 runs (80 to 86 atoms): 58 to 451 s each on 16 vCPUs (AMD EPYC, Intel Xeon).", "rev-vdW-DF2 single point on a slab, with a search for lower electronic states, 3 runs (80 to 86 atoms): 42 to 460 s each on 16 vCPUs (AMD EPYC).", "r²SCAN+rVV10 single point on a slab, with a search for lower electronic states, 2 runs (80 to 86 atoms): 184 to 348 s each on 16 vCPUs (AMD EPYC, Intel Xeon).", "optB88-vdW single point on a slab, with a search for lower electronic states, 2 runs (80 to 86 atoms): 93 to 99 s each on 16 vCPUs (AMD EPYC, Intel Xeon).", "RPBE single point on a slab, with a search for lower electronic states, 2 runs (80 to 86 atoms): 53 to 84 s each on 16 vCPUs (AMD EPYC, Intel Xeon).", "rev-vdW-DF2 force constants of an adsorbate by finite differences in the DFT code (86 atoms): 2,497 s on 16 vCPUs (Intel Xeon)."]}